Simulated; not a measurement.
{"series": "The residual resistivity of Pt2Si (space group I4/mmm) as it loses its order", "what_changes": "the long-range chemical order, and lastly the lattice", "about": "These values are gathered from the members' own records, and the series may have further members that aren't given here. A pair of members is compared in the methods that have both. The methods disagree on it if two put it in opposite orders, each by more than any stated margin, and it's otherwise too close to tell if one is within that margin. Signs are counted likewise. A percentage is null where the mean size is within the margin. Agreement between methods doesn't show that they're right.", "quantities": [{"quantity": "the residual resistivity, in µΩ·cm", "methods_and_checks": [{"for": ["an order of 0.75"], "about": "The Kubo–Greenwood formula on plane-wave DFT in VASP, with our own extrapolation from an added scattering rate η to none, in three random supercells of about 200 sites, with their atoms at rest after relaxations by a learned potential and then PBEsol. The cells' scatter leaves a value unsure by several per cent or more, in all the methods alike, so close members' order is unsure. We didn't calculate whether a crystal would hold so much disorder. We compared about 680 of our results with about 3 defects for each 100 sites, in PBEsol, with the dilute limit by another method and program, which they needn't match exactly. In hosts with ample carriers, about 530 defects with no spin gave a median of 0.99 times that limit, with four fifths between 0.78 and 1.22 times, and all between 0.3 and 2.5. Another 70 weak scatterers, whose limit is under 5 µΩ·cm, gave 0.8 to 2.3 times, and 34 that were run with spin 0.2 to 1.9. In semimetals and other hosts with few carriers, 46 gave 0.1 to 3.3 times. That leaves out the cases that we call unresolved and ten whose guests lay in another place, and no larger amount was compared. The functionals share these errors, so their spread is no bound on them. This method narrowly passed its lab check on crystals. r²SCAN (or PBEsol, for three with moments) was off by a factor of 1.32 on average, where our limit for passing is 1.35, against the measured residual resistivities of 21 crystals with 2 to 26% of vacancies or solutes. It gave 0.6 to 1.3 times the measured value, but 3.5 times for one nitride whose perfect crystal is unstable. It put in the right order all ten pairs that differ only in amount, and whose measured values differ by over 20%. None had interstitials or exchanged atoms, and none was of NiAl, TiN, Ru, Mo, Rh or Ir."}, {"for": ["amorphous"], "about": "The Kubo–Greenwood formula on plane-wave DFT in VASP, with our own extrapolation from an added scattering rate η to none, in three glasses of about 140 atoms that a learned potential quenched, with their atoms at rest after relaxations by a learned potential and then PBEsol. The cells' scatter leaves a value unsure by several per cent or more, in all the methods alike, so close members' order is unsure. We haven't tested the size of the glass's cell, or the speed of its quench. This method missed its lab check on glasses. r²SCAN (or PBEsol, for one with moments) was off by a factor of 1.5 on average, where our limit for passing is 1.35, against the measured resistivities of 14 amorphous alloys of transition metals with Si, Al or N. It was too low for 12 of them, and sevenfold too low for the richest in Si. It also put two of Ti with Si in the wrong order, among three pairs that differ only in composition. All were of two elements, only one had N, and none had Cu, Ru, Rh, Ir, B, C, O or two transition metals."}], "members": [{"member": "an order of 0.75", "note": "Spin–orbit coupling, which these values lack, raised the resistivity of a lone defect of their sort by 32% in our other runs. Even the perfect crystal changed its shape by 4% as it relaxed, from the one that another functional gave, and so may no longer have the named structure. Pt2Si's cells with vacancies ended cubic, as did two of the three with Si on sites of Pt, and its other cells with defects didn't. We didn't test which shape is lower for each. With Si on sites of Pt, the two cubic cells' resistivity was 70% higher than the third's in PBEsol, though each has its own arrangement. In the relaxation up to 46% of a cell's atoms on sites moved by over 0.6 Å, so the lattice has partly rebuilt itself, and the name says only how it began. A cell changed its shape by 4%, which a film's surroundings might not allow.", "r²SCAN": 110.0, "PBEsol": 112.0, "LDA": 111.0}, {"member": "amorphous", "note": "Even the perfect crystal changed its shape by 4% as it relaxed, from the one that another functional gave, and so may no longer have the named structure.", "r²SCAN": 157.0, "PBEsol": 159.0, "LDA": 158.0}], "agreement": {"margin": 2.0, "all methods": {"on_each_member's_sign": {"agree": 2, "disagree": 0}, "on_each_pair's_order": {"agree": 1, "disagree": 0}}, "PBEsol against r²SCAN": {"on_each_member's_sign": {"agree": 2, "disagree": 0}, "on_each_pair's_order": {"agree": 1, "disagree": 0}, "mean_difference": 2.0, "mean_absolute_difference_as_percent_of_the_mean_size": 1.5, "mean_absolute_difference_in_changes_between_members_as_percent_of_their_mean_size": 0.0}, "LDA against r²SCAN": {"on_each_member's_sign": {"agree": 2, "disagree": 0}, "on_each_pair's_order": {"agree": 1, "disagree": 0}, "mean_difference": 1.0, "mean_absolute_difference_as_percent_of_the_mean_size": 0.7, "mean_absolute_difference_in_changes_between_members_as_percent_of_their_mean_size": 0.0}}}]}